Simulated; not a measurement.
{"formula": "Ba2AgZn3Sn4", "space_group": "P-4m2", "property": "relaxed structure and formation energy", "method": {"name": "r²SCAN", "program": "dft", "known_error": "On alloys and other crystals with few anions or none in our tests, it missed measured formation enthalpies by 0.05 eV per atom and volumes by 1.5% on average. Its competing phases and elements may have used any of our builds. Put on one zero, their energies agreed within 0.13 meV per atom in nine of ten, but about one magnetic run in fifty ended in another state."}, "notes": ["A learned potential took the relaxation's first steps, and DFT finished it. No distortion of lower symmetry was looked for, except any that an order of spins or orbitals brings, so the crystal may be unstable against one.", "The values with spin–orbit coupling rest on a further run, with no atom moved. All the others leave it out.", "The hull is built from a list of measured and predicted phases of these elements, in the same method. Most of those were relaxed by a learned potential and then loosely by DFT, which in a few left the potential's cell as it was.", "In our tests the cohesive energies of 22 transition metals missed by 0.4 eV per atom on average, and a compound carries its elements' errors in proportion.", "The states at the Fermi level are averaged over about 0.1 eV.", "A label such as Zn1 counts that element's sites, in the structure's order.", "The formation energy is relative to bcc Ba, fcc Ag, hcp Zn and grey Sn.", "Our list of phases has no other structure of this formula, so none was compared.", "r²SCAN puts grey tin, the reference for Sn, about 0.1 eV per atom too far below white tin, the metal (against the real difference in Mehl et al., arXiv:2010.07168). So a metal's formation energy can be about 0.1 eV too high for each Sn atom, as our fit to measured intermetallics also finds, with a wide scatter. That changes its energy above the hull only where elemental Sn is a competing phase."], "values": {"formation_energy_eV_per_atom": -0.451, "energy_above_hull_meV_per_atom": 7, "cohesive_energy_eV_per_atom": 2.89, "band_gap_eV": 0.0, "states_at_fermi_level_per_eV_per_atom": 0.28, "unenhanced_sommerfeld_coefficient_mJ_per_K2_per_mol_of_atoms": 0.65, "density_g_per_cm3": 6.76, "volume_Å3_per_atom": 25.87, "magnetic_order": "none", "formation_energy_with_spin_orbit_eV_per_atom": -0.452, "band_gap_with_spin_orbit_eV": 0.0, "states_at_fermi_level_with_spin_orbit_per_eV_per_atom": 0.29, "dimensions_of_bonding": 3, "is_polar": false, "nearest_neighbours_Å": {"Zn–Sn": 2.68, "Ag–Sn": 2.8, "Ba–Sn": 3.62}, "neighbours": {"Ba": "8 Sn (4 at 3.62 and 4 at 3.75 Å), 6 Zn (4 at 3.65 and 2 at 3.66 Å) and 2 Ag at 3.66 Å [1 more Sn at 4.23 Å]", "Ag": "4 Sn at 2.80 Å, 4 Zn at 3.38 Å and 4 Ba at 3.66 Å", "Zn1": "4 Sn at 2.80 Å, 4 Ag at 3.38 Å and 4 Ba at 3.66 Å", "Zn2": "5 Sn (1 at 2.68 and 4 at 2.83 Å) and 4 Ba at 3.65 Å", "Sn1 and Sn2": "4 Zn at 2.83 Å, 4 Sn at 3.38 Å and 4 Ba at 3.75 Å [distorted cuboctahedron]", "Sn3": "3 Zn (1 at 2.68 and 2 at 2.80 Å), 2 Ag at 2.80 Å and 4 Ba at 3.62 Å [1 more Ba at 4.23 Å]"}, "lowest_mixture_of_other_formulas": [{"formula": "BaZn2Sn2", "space_group": "P4/nmm", "share_of_atoms": 0.75, "formation_energy_eV_per_atom": -0.467, "structure_is_from": "the Materials Project"}, {"formula": "BaAg2Sn2", "space_group": "I4/mmm", "share_of_atoms": 0.25, "formation_energy_eV_per_atom": -0.432, "structure_is_from": "the Materials Project"}], "energy_above_that_mixture_meV_per_atom": 7}, "structure": {"cell": {"a": 4.781, "c": 11.319}, "sites": [["Ba", "2g", 0, 0.5, 0.2444], ["Ag", "1a", 0, 0, 0], ["Zn", "1b", 0.5, 0.5, 0], ["Zn", "2g", 0, 0.5, 0.6344], ["Sn", "1c", 0.5, 0.5, 0.5], ["Sn", "1d", 0, 0, 0.5], ["Sn", "2g", 0, 0.5, 0.8711]], "relaxed_in": "r²SCAN", "before_relaxation": {"source": "a calculated one from the Alexandria database", "space_group": "P-4m2", "cell": {"a": 4.829, "c": 11.402}, "sites": [["Ba", "2g", 0, 0.5, 0.2436], ["Ag", "1a", 0, 0, 0], ["Zn", "1b", 0.5, 0.5, 0], ["Zn", "2g", 0, 0.5, 0.6345], ["Sn", "1c", 0.5, 0.5, 0.5], ["Sn", "1d", 0, 0, 0.5], ["Sn", "2g", 0, 0.5, 0.8713]]}}, "notes_on_the_results": {"notes": ["No lower state came from starting with parallel spins."]}, "run_times": {"relaxation_and_ground_state": ["The learned potential PET-MAD, first guess at the structure, which DFT may not use (10 atoms): 14 s on 4 vCPUs (AMD EPYC).", "r²SCAN single point, 5 runs (10 atoms): from 12 s (32 k-points, spin-polarised) to 28 s (384 k-points) on 4 vCPUs (AMD EPYC), summing to 93 s.", "r²SCAN relaxation (10 atoms, 144 k-points, 5 steps): 12 s on 16 vCPUs (AMD EPYC).", "r²SCAN single point with band energies (10 atoms, 192 k-points, bands at 101 k-points): 17 s on 16 vCPUs (AMD EPYC).", "r²SCAN single point with density of states (10 atoms, 72 k-points, 576-point k-mesh for the density of states): 29 s on 4 vCPUs (AMD EPYC).", "r²SCAN+SOC single point with density of states (10 atoms, 72 k-points, 576-point k-mesh for the density of states): 33 s on 16 vCPUs (AMD EPYC).", "Together these used 26 vCPU-minutes."]}}